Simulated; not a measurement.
{"formula": "Ca2CoZrO6", "space_group": "P2_1/c", "property": "magnetic ground state among collinear orders", "method": {"name": "r²SCAN+U (U = 2.3 eV on Co)", "program": "dft", "known_error": "On oxides and halides with a U in our tests, it told rightly whether a magnet has a net moment or is an antiferromagnet in 158 of 184, missed measured ordered moments by 0.3 μB on average, and gave an order to 10 of 11 that really have none. Its competing phases and elements may have used one too. Put on one zero, their energies agreed within 0.13 meV per atom in nine of ten, but about one magnetic run in fifty ended in another state."}, "notes": ["The moments are spins alone, and a site's is that within a sphere whose radius is about 0.4 of its atom's shortest bond.", "In our tests on oxides, the gap in r²SCAN with a U missed measured ones by 0.5 eV on average, and was about as often too wide as too narrow."], "caution": "Some of these results are doubtful; see the notes after them.", "structure": {"cell": {"a": 5.41, "b": 5.489, "c": 9.36, "beta": 124.81}, "sites": [["Ca", "4e", 0.2377, 0.0439, 0.7483], ["Co", "2a", 0, 0, 0], ["Zr", "2d", 0.5, 0, 0.5], ["O", "4e", 0.1525, 0.2208, 0.4578], ["O", "4e", 0.2355, 0.6984, 0.4574], ["O", "4e", 0.3186, 0.0214, 0.2374]], "relaxed_in": "r²SCAN+U (U = 2.3 eV on Co)", "starting_structure": "a guess, made by putting other elements into a known structure and scaling its cell"}, "values": {"magnetic_order": "antiferromagnetic", "kind_of_order_is_decided_in_this_method": true, "net_moment_μB_per_formula_unit": 0.0, "site_moments_μB": {"Co": [1.0, -1.0]}, "list_of_orders": [{"order": "spins opposed in 1/3 of the Co–Co pairs at 5.42 Å, half at 5.46 Å and all at 5.49 Å", "energy_meV_per_magnetic_atom": -0.8}, {"order": "the ground state's order (spins opposed in 2/3 of the Co–Co pairs at 5.42 Å, all at 5.46 Å and none at 5.49 Å)", "energy_meV_per_magnetic_atom": -0.8}, {"order": "spins opposed in 2/3 of the Co–Co pairs at 5.42 Å, half at 5.46 Å and all at 5.49 Å", "energy_meV_per_magnetic_atom": -0.7}, {"order": "spins opposed in all of the Co–Co pairs at 5.42 Å, none at 5.46 Å and none at 5.49 Å", "energy_meV_per_magnetic_atom": -0.6}, {"order": "parallel spins", "energy_meV_per_magnetic_atom": 0}]}, "ground_state": {"method": "r²SCAN+U", "program": "dft", "energy_above_hull_meV_per_atom": 65}, "notes_on_the_results": {"notes": ["By their coarse meshes of k-points, the list's energies can be several meV off.", "The lowest orders that were compared lie within 1 meV per magnetic atom of each other, so in this method the crystal would order only below about 10 K, if at all, unless other pairs of spins couple more strongly.", "Spins are opposed in 2/3 of the Co–Co pairs at 5.42 Å and in all at 5.46 Å. The spins form alternating (001) layers, 3.8 Å apart.", "This is the lowest state found from 14 collinear starts. The list's distances and energies, per Co, are from rougher runs with fewer k-points, on the structure relaxed from parallel spins. With the full k-points, and relaxed only where that promised a gain, this state lies 0.7 meV per Co below parallel spins. Relaxing this order promised next to no gain, so its structure is the one to which the parallel start relaxed. The list leaves out further states, from −0.4 up.", "The electrons with a U may settle in several states, and this is the lowest that a search found in this cell. The orbitals with a U have less symmetry than the starting structure, and the atoms were free to follow. A run that starts from free atoms' orbitals, with high parallel spins, ends instead in another insulating state with moments of 3.3 μB. That lies 113 meV per atom above the lowest state that a search of the orbitals finds, with both on a starting guess that a learned potential had relaxed and DFT hadn't."]}}